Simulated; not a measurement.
{"formula": "Li4Pr3Ge4", "space_group": "Immm", "property": "plasma frequency and Fermi velocity", "method": {"name": "r²SCAN", "program": "Our DFT code and BoltzTraP2 26.3.1", "known_error": "In our tests on 28 metals, its plasma frequencies missed the measured ones by 13% in the median and were mostly too high, most of all in the magnets Fe and FeSn, at 1.7 and 2.6 times the measured."}, "notes": ["BoltzTraP2 interpolated the bands from 1173 irreducible k-points. The sums over the Fermi surface are at 300 K, without spin–orbit coupling. The plasma frequency is Drude's, unscreened. All electrons are taken to have one mean free path λ, which isn't calculated. Correlations that make electrons heavier are left out.", "The remaining notes are on the crystal's structure and ground state.", "Pr is calculated as trivalent, with its 4f electrons held in the core, so their moment and levels are left out. Its PAW file is pslibrary's, regenerated with an added f projector that was set by agreement with VASP."], "values": {"plasma_frequency_eV": 2.69, "rms_fermi_velocity_1e5_m_per_s": 4.99, "resistivity_times_mean_free_path_1e-16_ohm_m2": 35.5, "lowest_plasma_frequency_eV": 2.19, "highest_plasma_frequency_eV": 3.33, "resistivity_times_mean_free_path_along_best_axis_1e-16_ohm_m2": 23.4, "resistivity_times_mean_free_path_along_worst_axis_1e-16_ohm_m2": 55.7}, "structure": {"cell": {"a": 4.458, "b": 6.879, "c": 14.848}, "sites": [["Li", "8l", 0, 0.31, 0.3287], ["Pr", "2a", 0, 0, 0], ["Pr", "4j", 0.5, 0, 0.368], ["Ge", "4h", 0, 0.1829, 0.5], ["Ge", "4i", 0, 0, 0.213]], "relaxed_in": "r²SCAN", "starting_structure": "a measured one from the Crystallography Open Database"}, "ground_state": {"method": "r²SCAN", "program": "our DFT code", "energy_above_hull_meV_per_atom": 0, "magnetic_order_without_4f_moments": "none"}, "notes_on_the_results": {"notes": ["The plasma frequency is 3.33 eV along a, 2.43 along c and 2.19 along b, with a root mean square of 2.69. On their own k-mesh, these sums have 0.23 states per eV and atom at the Fermi level.", "The resistivity times λ is 23.4 × 10⁻¹⁶ Ω m² along a, 41.9 along c and 55.7 along b, with a harmonic mean of 35.5."]}, "run_times": {"this_property": ["Our DFT code, r²SCAN single point with band energies, 7 runs (11 atoms, 192 k-points): from 9 s (bands at 77 k-points) to 39 s (bands at 1,173 k-points) on 16 vCPUs (AMD EPYC), summing to 2.0 min.", "BoltzTraP2, band interpolation and Boltzmann transport, 4 runs (11 atoms, 4 bands): from 4 s (171 irreducible k-points) to 8 s (1,173 irreducible k-points) on 4 vCPUs (AMD EPYC), summing to 22 s.", "Together these used 33 vCPU-minutes."]}}